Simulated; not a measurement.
{"formula": "TlNiAtO6", "space_group": "P312", "property": "orbital make-up of the electronic states", "method": {"name": "r²SCAN+U (U = 2.4 eV on Ni), with Löwdin's projections of the states", "program": "our DFT code", "known_error": "In our tests on eleven compounds of Cr to Ni, VASP's U, which acts on other orbitals than our DFT code's, gave the d states 1 to 9 points more of the valence edge, in one made the lowest empty state another band's, and moved the d states' centre up by up to 0.4 eV and the anion's p down by up to 0.6 in the five where those were compared, while another choice of orbitals often changes a share by 10 to 60% of itself."}, "notes": ["Our DFT code projects the states on free atoms' orbitals, made orthogonal by Löwdin's method, and our own script averages over energy, so counts and shares are approximate.", "A shell's centre is the mean energy of the middle 80% of its filled states, over all its element's atoms, and its marks are the means around their 10% and 90% points. Its count includes its share of the bonds, so a formally empty shell has one too.", "What a shell has below the lowest energy that is counted, as in the 2s bands of N, O and F, is left out, so its count can be short.", "Energies are from the Fermi level, and states are counted down to −12 eV, or −17 for Tl 6s. A shell may have gaps between its marks, so its centre is a mean and needn't be a level. Weight in a distant band can pull a mark far out, and the centre too.", "The U lowers the filled states of the shell that it acts on and raises the empty ones, so these figures depend on its size.", "Densities of states are of both spins, and are converged to about 5%, except beside narrow peaks and in dips. Those at the Fermi level are averaged over about 0.1 eV, so beside a steep edge they take in its tail.", "The rest of the states lies in shells that aren't named, such as most elements' outer s, or in no orbital, as between the atoms. Most metals' empty p shells aren't projected on, so their neighbours' counts and shares take in part of that weight.", "These states are calculated without spin–orbit coupling, which would split At 6p and Tl 6p.", "The remaining notes are on the crystal's structure and ground state.", "Nearly all the compounds of At from which the hull is built are copies of like elements' compounds, so a missing competing phase is likelier than usual.", "Spin–orbit coupling, left out unless a result names it, is strong in At. In our r²SCAN tests it raised four astatides' formation energies by 0.2 eV per At atom, lowered KAtF₄'s by as much, and narrowed the astatides' gaps by up to 0.9 eV.", "r²SCAN+U can choose the wrong magnetic order, or give one to a crystal that really has none."], "caution": "The crystal's structure or ground state is in some doubt; see the notes after the results.", "values": {"filled_shells": {"Tl 6s": {"electrons_per_atom": 0.8, "centre_eV": -5.89, "lower_mark_eV": -7.5, "upper_mark_eV": -2.8}, "Tl 6p": {"electrons_per_atom": 0.7, "centre_eV": -3.85, "lower_mark_eV": -6.3, "upper_mark_eV": -1.8}, "Ni 3d": {"electrons_per_atom": 8.1, "centre_eV": -2.61, "lower_mark_eV": -5.2, "upper_mark_eV": -0.7}, "At 6p": {"electrons_per_atom": 1.6, "centre_eV": -6.0, "lower_mark_eV": -7.3, "upper_mark_eV": -3.7}, "O 2p": {"electrons_per_atom": 4.9, "centre_eV": -2.8, "lower_mark_eV": -6.0, "upper_mark_eV": -0.8}}, "states_at_the_fermi_level_per_eV_per_atom": 0.12, "mean_states_per_eV_per_atom_in_ranges_from_the_fermi_level": {"−1.5 to 0 eV": 0.76, "−0.3 to 0 eV": 0.41, "0 to 0.3 eV": 0.038, "0 to 1.5 eV": 0.14}, "shares_at_the_fermi_level_percent": {"O 2p": 70, "Ni 3d": 24, "Tl 6s": 1, "the rest": 4}, "states_at_the_fermi_level_per_eV_per_atom_of_its_element": {"Tl 6s": 0.015, "Tl 6p": 0.005, "Ni 3d": 0.26, "At 6p": 0.003, "O 2p": 0.13}}, "structure": {"cell": {"a": 5.27, "c": 4.775}, "sites": [["Tl", "1a", 0, 0, 0], ["Ni", "1d", "1/3", "2/3", 0.5], ["At", "1f", "2/3", "1/3", 0.5], ["O", "6l", 0.36, 0.003, 0.7309]], "relaxed_in": "r²SCAN+U (U = 2.4 eV on Ni)", "starting_structure": "a guess, made by putting other elements into another crystal's structure, with its cell estimated from like compounds, by learned potentials and a fit to DFT's volumes"}, "ground_state": {"method": "r²SCAN+U", "program": "our DFT code", "energy_above_hull_meV_per_atom": 90, "magnetic_order": "ferromagnetic", "kind_of_order_is_decided_in_this_method": false}, "notes_on_the_results": {"notes": ["Within 1.5 eV of the Fermi level the density of states, per eV and atom and averaged over about 0.1 eV, is highest (1.18) at −1.40 eV. Within 1.5 eV of the Fermi level it is lowest (0.026) at +0.20 eV.", "The remaining notes are on the crystal's structure and ground state.", "The magnetic order is undecided, since the lowest states are too close to rank with confidence.", "The electrons with a U may settle in several states, and this is the lowest that a search found in this cell.", "The crystal comes out as a metal with its U, which suits insulators: a U favours moments, and an order of charges or orbitals that would open a gap can be missed."]}, "run_times": {"this_property": ["Our DFT code, r²SCAN+U single point with density of states (9 atoms, 8×8×8 k-mesh, 3,150-point k-mesh for the density of states, spin-polarised): 88 s on 16 vCPUs (Intel Xeon)."]}}